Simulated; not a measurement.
{"formula": "La2GeS5", "space_group": "Pbam", "property": "plasma frequency and Fermi velocity", "method": {"name": "r²SCAN", "program": "The DFT code and BoltzTraP2 26.3.1", "known_error": "In our tests on 28 metals, its plasma frequencies missed the measured ones by 13% in the median and were mostly too high, most of all in the magnets Fe and FeSn, at 1.7 and 2.6 times the measured."}, "notes": ["BoltzTraP2 interpolated the bands from 1872 irreducible k-points. The sums over the Fermi surface are at 300 K, without spin–orbit coupling. The plasma frequency is Drude's, unscreened. All electrons are taken to have one mean free path λ, which isn't calculated. Correlations that make electrons heavier are left out."], "caution": "Some of these results are doubtful; see the notes after them.", "values": {"plasma_frequency_eV": 0.58, "rms_fermi_velocity_1e5_m_per_s": 2.59, "resistivity_times_mean_free_path_1e-16_ohm_m2": 410, "lowest_plasma_frequency_eV": 0.42, "highest_plasma_frequency_eV": 0.72, "resistivity_times_mean_free_path_along_best_axis_1e-16_ohm_m2": 257, "resistivity_times_mean_free_path_along_worst_axis_1e-16_ohm_m2": 886}, "structure": {"cell": {"a": 8.007, "b": 11.087, "c": 3.938}, "sites": [["La", "4g", 0.0925, 0.3294, 0], ["Ge", "2b", 0, 0, 0.5], ["S", "2d", 0, 0.5, 0.5], ["S", "4g", 0.1824, 0.0607, 0], ["S", "4h", 0.1249, 0.8031, 0.5]], "relaxed_in": "r²SCAN", "starting_structure": "a guess, made by putting other elements into another crystal's structure, and relaxing or resizing it with learned potentials"}, "ground_state": {"method": "r²SCAN", "program": "dft", "energy_above_hull_meV_per_atom": 120, "magnetic_order": "none"}, "notes_on_the_results": {"notes": ["The plasma frequency is 0.72 eV along a, 0.56 along c and 0.42 along b, with a root mean square of 0.58. On their own k-mesh, these sums have 0.042 states per eV and atom at the Fermi level.", "The resistivity times λ is 257 × 10⁻¹⁶ Ω m² along a, 436 along c and 886 along b, with a harmonic mean of 410.", "In this method it has few carriers, whose number rests on a slight overlap of the bands, so these figures are only rough.", "The remaining notes are on the crystal's structure and ground state.", "The crystal lies 120 meV per atom above another structure of this formula, a measured one (COD 2107098) in space group P2_1/c.", "The ground state's bands, in r²SCAN, touch or overlap only slightly, and that functional can close a real gap."]}, "run_times": {"this_property": ["r²SCAN single point with band energies, 10 runs (16 atoms, 120 k-points): from 11 s (bands at 50 k-points) to 61 s (bands at 936 k-points) on 16 vCPUs, summing to 5.8 min.", "BoltzTraP2, band interpolation and Boltzmann transport, 5 runs (16 atoms, 4 bands): from 2 s (50 irreducible k-points) to 20 s (1,872 irreducible k-points) on 4 vCPUs (Intel Xeon), summing to 32 s.", "Together these used 94 vCPU-minutes."]}}